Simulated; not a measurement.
{"formula": "SrY2O4", "space_group": "Fd-3m", "property": "elastic stiffness", "method": {"name": "r²SCAN, from the stresses under strains of about 1% with the atoms relaxed, at 0 K", "program": "dft", "known_error": "In our tests of r²SCAN on semiconductors and insulators without moments, the bulk modulus was typically 6% from the measured one (167 crystals), and the shear modulus 4%, mostly too high (57)."}, "notes": ["The constants are the independent ones, in Voigt's notation.", "The first three moduli are a polycrystal's, as Hill's means of Reuss's and Voigt's bounds, and they give the sound speeds and the Debye temperature. The hydrostatic bulk modulus is a single crystal's, in the limit of zero pressure. The minimum conductivity is Cahill's estimate of what vibrations alone would carry in the same solid fully disordered, at high temperature, and isn't the crystal's.", "An elastically stable crystal can still have unstable vibrations.", "The remaining notes are on the crystal's structure and ground state.", "The gap in r²SCAN is typically 20 to 30% too narrow, by our tests."], "values": {"bulk_modulus_GPa": 116, "shear_modulus_GPa": 41.1, "young_modulus_GPa": 110, "poisson_ratio": 0.34, "elastically_stable": true, "elastic_constants_GPa": {"C11": 150, "C12": 99.6, "C44": 57.3}, "density_g_per_cm3": 4.68, "hydrostatic_bulk_modulus_GPa": 116, "bulk_modulus_bounds_GPa": [116, 116], "shear_modulus_bounds_GPa": [37.8, 44.4], "universal_anisotropy_index": 0.87, "bulk_over_shear_modulus": 2.83, "young_moduli_along_x_y_z_GPa": [70.1, 70.1, 70.1], "linear_compressibilities_along_x_y_z_per_TPa": [2.87, 2.87, 2.87], "longitudinal_sound_speed_km_per_s": 6.05, "transverse_sound_speed_km_per_s": 2.96, "mean_sound_speed_km_per_s": 3.33, "debye_temperature_K": 388, "minimum_lattice_thermal_conductivity_W_per_m_K": 1.0}, "measured": ["Measured on SrY2O4 (Pnma): Debye temperature 471 K (ceramic, from elastic constants, 98.8% dense, sound velocity).", "Measured on SrY2O4 (Pnma): Debye temperature 471 K (polycrystal, from elastic constants, from room-temperature sound velocities, ultrasonic pulse-echo).", "Measured on SrY2O4 (Pnma): Debye temperature 471 K (polycrystal, 99% dense, from elastic constants, from ultrasonic speeds of sound).", "Measured on SrY2O4 (Pnma): Young's modulus 162 GPa (polycrystal, 99% dense, ultrasonic pulse-echo).", "Measured on SrY2O4 (Pnma): Young's modulus 162 GPa (polycrystal, 298 K, 98.8% dense, ultrasonic pulse-echo).", "Measured on SrY2O4 (Pnma): density 5.28 g/cm³ (ceramic, 298 K, bulk density of sintered sample, 98.8% dense).", "Measured on SrY2O4 (Pnma): density 5.28 g/cm³ (polycrystal, 298 K, 98.8% dense, geometric measurement).", "Measured on SrY2O4 (Pnma): longitudinal speed of sound 6.175 km/s (polycrystal, 99% dense, ultrasonic pulse-echo).", "Measured on SrY2O4 (Pnma): shear modulus 64 GPa (polycrystal, 99% dense, ultrasonic pulse-echo).", "Measured on SrY2O4 (Pnma): transverse speed of sound 3.479 km/s (polycrystal, 99% dense, ultrasonic pulse-echo)."], "structure": {"origin_choice": 2, "cell": {"a": 9.78}, "sites": [["Sr", "8a", 0.125, 0.125, 0.125], ["Y", "16d", 0.5, 0.5, 0.5], ["O", "32e", 0.2669, 0.2669, 0.2669]], "relaxed_in": "r²SCAN", "starting_structure": "a calculated one from the Open Quantum Materials Database"}, "ground_state": {"method": "r²SCAN", "program": "dft", "energy_above_hull_meV_per_atom": 26, "magnetic_order": "none"}, "notes_on_the_results": {"notes": ["The remaining notes are on the crystal's structure and ground state.", "The crystal lies 26 meV per atom above another structure of this formula, a measured one (COD 2002282) in space group Pnma."]}, "run_times": {"this_property": ["r²SCAN relaxation in a fixed cell for the elastic constants, 2 runs (14 atoms, 5×5×5 k-mesh, 4 steps): 10 to 11 s each on 16 vCPUs (AMD EPYC).", "r²SCAN relaxation in a fixed cell for the elastic constants (14 atoms, 5×5×5 k-mesh, 1 step): 10 s on 4 vCPUs (AMD EPYC).", "Together these used 6.3 vCPU-minutes."]}}